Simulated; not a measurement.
{"formula": "Cs2AgBiCl6", "space_group": "Fm-3m", "property": "the gap in a hybrid whose share of exact exchange follows the crystal's screening", "method": {"name": "a dielectric-dependent hybrid, starting from the crystal as relaxed in r²SCAN+rVV10", "program": "dft", "run_in": "DD-r²SCANH with spin–orbit coupling", "in_general": "DD-r²SCANH is r²SCAN with a share 1/ε∞ of exact exchange at every range. Elements beyond Ni bring spin–orbit coupling, except beside some lanthanides. Zero-point motion, narrowing wide gaps by up to 1 eV, is omitted. Allowing for both, over 39 solids (Riemelmoser et al., 2026, Nat. Commun. 17, 8323) its mean error was 0.1 eV for gaps under 4.5 eV and 0.4 above. HSE06 rivals it only below 2 eV. The DFT code gives the permittivity and the levels, and our own scripts find the band edges among them.", "caveats": ["This hybrid has no fitted number, but its authors chose r²SCAN as its base by agreement with measured band gaps, and this crystal may have been among those compared."]}, "notes": ["That share is the inverse of the electronic permittivity, which by perturbation theory in r²SCAN is 3.88."], "values": {"band_gap_by_DD-r²SCANH_in_eV": 3.2, "excess_of_the_least_direct_gap_over_the_band_gap_by_DD-r²SCANH_in_eV": 0.49, "electronic_permittivity_by_r²SCAN": 3.88}, "structure": {"cell": {"a": 10.719}, "sites": [["Cs", "8c", 0.25, 0.25, 0.25], ["Ag", "4a", 0, 0, 0], ["Bi", "4b", 0.5, 0.5, 0.5], ["Cl", "24e", 0.2486, 0, 0]], "relaxed_in": "r²SCAN+rVV10", "starting_structure": "a measured one from the Crystallography Open Database"}, "notes_on_the_results": {"notes": ["The DFT code calculated the crystal as relaxed in r²SCAN+rVV10, with no atom moved, in the dielectric-dependent hybrid DD-r²SCANH, which here is r²SCAN with 25.8% exact exchange at every range.", "Band gap in DD-r²SCANH, with spin–orbit coupling: 3.20 eV, indirect, from X to Γ. The least direct gap is 3.69 eV, at X. Without the coupling the band gap is 3.76 eV."]}, "run_times": {"this_calculation": ["r²SCAN DFPT permittivity and Born charges with their ground state (10 atoms, 3×3×3 k-mesh, 4×4×4 k-mesh for the field's response in a reduced basis): 2.9 min on 4 vCPUs (Intel Xeon).", "r²SCAN-based global hybrid single point with band energies (10 atoms, 3×3×3 k-mesh, bands at 4 k-points): 45 s on 16 vCPUs (Intel Xeon).", "r²SCAN+SOC single point with band energies (10 atoms, 3×3×3 k-mesh, with a search for the band edges over many further k-points): 38 s on 16 vCPUs (AMD EPYC).", "r²SCAN-based global hybrid+SOC single point with band energies (10 atoms, 3×3×3 k-mesh, bands at 3 k-points): 96 s on 16 vCPUs (AMD EPYC).", "Together these used 59 vCPU-minutes."]}}